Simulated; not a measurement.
{"formula": "SrNiRuGa2", "space_group": "I-4m2", "property": "Mössbauer parameters", "of": {"nucleus": "99Ru"}, "method": {"name": "r²SCAN", "program": "dft", "known_error": "In our tests its isomer shifts missed 11 measured ones by 0.06 mm/s on average, of a range of 1.9."}, "notes": ["The parameters are for atoms at rest. Velocities are for the γ ray of 89.4 keV. The coupling is eQVzz, for the excited level's tabulated quadrupole moment Q of +231 mb (Stone, IAEA, INDC(NDS)-0833, 2021).", "The isomer shift is against Ru metal, from the density at the nucleus by a straight line that is fitted to the measured shifts of 11 sites. Four of those are complex ions, which we calculated in salts of our own choice. We haven't compared this nucleus's calculated couplings with measured ones."], "structure": {"cell": {"a": 4.251, "c": 10.388}, "sites": [["Sr", "2a", 0, 0, 0], ["Ni", "2c", 0, 0.5, 0.25], ["Ru", "2d", 0, 0.5, 0.75], ["Ga", "4e", 0, 0, 0.3599]], "relaxed_in": "r²SCAN", "starting_structure": "a calculated one from the Alexandria database"}, "values": {"sites": {"Ru": {"isomer_shift_mm_per_s": -0.37, "quadrupole_coupling_mm_per_s": 0.4, "Vzz_1e21_V_per_m2": 5.21, "asymmetry": 0, "Vzz_axis": "along c"}}}, "ground_state": {"method": "r²SCAN", "program": "dft", "energy_above_hull_meV_per_atom": 16, "magnetic_order": "none"}, "notes_on_the_results": {"notes": ["By Löwdin's projections, Ru's d orbitals hold 7.54 electrons, and dxy + dx²−y² − (dxz + dyz)/2 − dz² is −0.13, with z along the axis of Vzz. These counts move charge from anions to cations, so they compare only between sites with like neighbours, and to about 0.03 electron. A positive imbalance makes Vzz more positive, but uneven p orbitals, which aren't counted, often outweigh it."]}, "run_times": {"this_property": ["r²SCAN single point with electric field gradients, 2 runs (5 atoms): 29 s (1,944 k-points) and 55 s (4,608 k-points) on 4 vCPUs (AMD EPYC).", "r²SCAN single point (5 atoms, 972 k-points): 27 s on 4 vCPUs (AMD EPYC).", "Together these used 7.4 vCPU-minutes."]}}